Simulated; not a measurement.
{"film": "amorphous HfO₂", "guest": "Zr", "method": "Plane-wave PAW DFT in our DFT code, at Γ, in fixed periodic cells with one added atom of the guest. Many starts were proposed by a learned potential, and r²SCAN found every structure here, with a cutoff of 330 eV, coarse grids and a held total spin. Energies are single points at those structures, with a free spin and the program's search for lower electronic states, in r²SCAN, r²SCAN+rVV10 and PBEsol at 570 eV, and in HSE06 and DD-PBE0 at 510 eV. (The cutoffs are smooth, and the program's warnings quote their upper ends, 10% higher.) Another method may prefer another site, spin or path than r²SCAN's. DD-PBE0 is PBE0 with 1/ε∞ of exact exchange, here 0.23. A full shell with a wide gap was tested for a magnetic state only in r²SCAN. There is no spin–orbit coupling, and no thermal or zero-point term. A cell's highest filled and lowest empty Kohn–Sham levels are given where they lie at the guest, shifted for its images, which can put them outside the gap.", "cells": "The film is modelled by 6 periodic cells, with no surface, which were chosen from 12 for a low energy and a wide gap. First the learned potential PET-MAD-S 1.6 quenched them from the melt at a median rate of about 70 K/ps, with springs to keep hot anions from pairing. r²SCAN, in an earlier build of our DFT code, then aged each by keeping whichever of over 100 local disturbances lowered it, and r²SCAN+rVV10 relaxed it to zero stress. This record uses 4 of them.", "check_against_measurements": "We found no measured energy of solution or charge level to check these against. Ten ions' bonds in silica, two silicate glasses and As₂Se₃ were a mean of 3.7% from those in X-ray absorption, and mostly too long, which missed our mark of 3%. The measured ions have compensating charges nearby, which these lack, and six are in a glass of another composition.", "known_errors": "Cells scatter by a median 0.14 eV, and in 10 trials another seed's first search moved the stablest energy by a mean of 0.15 eV (each about 6% of a typical one), and at worst by 0.65 eV. In cells four times as large, 9 energies at charge +1 moved by a mean of 0.02 eV (about 1%), 16 at +2 by 0.10 eV (2%), and 10 at higher charges by 0.25 eV (5%), and at worst by 0.53 eV. About a tenth of charged sites have a potential that is centred away from the guest, and can be further off. VASP's r²SCAN, at the same structures, differed from 21 energies of solution by a mean of 0.04 eV (1.5%). A search twice as hard found a site over 0.1 eV lower for 16 of 81 charges, and ended that much higher for 3. Real films have rarer and deeper sites, and other defects, than a few small cells do, and their density may differ.", "film_alone": {"atoms_in_a_cell": {"Hf": 36, "O": 72}, "density_g_per_cm3": 9.71, "r²SCAN_permittivity_at_Γ_as_a_median_of_three_cells": {"static": 19.0, "optical": 4.43}, "gap_at_Γ_eV": {"r²SCAN": 4.46, "r²SCAN+rVV10": 4.43, "PBEsol": 3.91, "HSE06": 5.57, "DD-PBE0": 6.14}}, "definitions": "An energy of solution is that of moving one atom from its own crystal (hcp Zr, relaxed in each semilocal method on a dense mesh), or from the vacuum, to the lowest site found in a cell. Any electrons go to or from the middle of that method's gap. A real contact sets another Fermi level, and each eV higher adds the charge × 1 eV, so a negative energy needn't mean that the metal dissolves. A charge is the whole cell's, and needn't be the guest's oxidation state. Its images are corrected by Kumagai and Oba's scheme. Charges from 0 to +4 were tried. A learned potential relaxed over 100 starts in a cell, in its voids and its bonds, and at each charge r²SCAN relaxed the lowest few and some others. In cell 1 r²SCAN also started from low sites found there for Hf, Mo and Mn. In cell 3 r²SCAN also started from low sites found there for Bi, Pt and Hf. In cell 4 r²SCAN also started from low sites found there for Pb, Nb and Hf. The guest replaces no atom, so a slow reaction with the film could end lower. A charge has values only if r²SCAN leaves no loose electron, hole or spin in the film in at least half of the cells, though the film's own bonds may take up or give a pair of electrons. A level under 0 or over the gap lies in a band. Two of the film's atoms count as bonded up to 0.33 Å over their covalent radii's sum, unless both are Si, Ge, B or P and they share two or more N, O or C neighbours. A bond is listed as broken or made only if their distance also changes by over 0.5 Å, and a metal's contacts with metals, Si or Ge aren't listed.", "stablest_charge_at_mid-gap": {"r²SCAN": "+4", "r²SCAN+rVV10": "+4", "PBEsol": "+4", "HSE06": "+4", "DD-PBE0": "+4"}, "its_mean_energy_of_solution_eV": {"from_its_crystal": {"r²SCAN": -4.44, "r²SCAN+rVV10": -4.73, "PBEsol": -4.29}, "from_the_free_atom": {"r²SCAN": -10.11, "r²SCAN+rVV10": -10.69, "PBEsol": -11.07, "HSE06": -10.81, "DD-PBE0": -10.78}}, "references'_moments_μB": {"the_free_atom": 4.0}, "mean_charge_levels_over_the_valence_edge_eV": {"r²SCAN": {"+4/+2": 3.38}, "r²SCAN+rVV10": {"+4/+3": 3.37, "+3/+2": 3.38}, "PBEsol": {"+4/+2": 2.96}, "HSE06": {"+4/+2": 4.11}, "DD-PBE0": {"+4/+2": 4.4}}, "methods_agree_on": {"the_stablest_charge": true, "the_sign_from_its_crystal": true, "the_sign_from_the_free_atom": true}, "by_charge": {"+2": {"mean_from_its_crystal_eV": {"r²SCAN": -2.14, "r²SCAN+rVV10": -2.41, "PBEsol": -2.28}, "mean_from_the_free_atom_eV": {"r²SCAN": -7.81, "r²SCAN+rVV10": -8.37, "PBEsol": -9.07, "HSE06": -8.16, "DD-PBE0": -8.13}, "r²SCAN_lowest_sites": {"cell 1": {"from_its_crystal_eV": -1.7, "charge_correction_in_that_eV": 0.32, "film's_bonds_changed": {"broken": {"Hf–O": 33}, "made": {"Hf–O": 34}}, "neighbours_Å": "O 2.06, O 2.10, O 2.13, O 2.18, O 2.19, O 2.34", "guest's_Bader_charge_e": 2.09, "cell's_moment_μB": 0, "atoms_within_3.6_Å_of_the_guest_xyz": "O 0.76 -0.94 -1.67; O 1.28 -1.21 1.14; O 0.63 1.58 1.27; O -1.99 0.80 -0.41; O 0.54 1.59 -1.41; O -1.13 -1.97 -0.55; Hf -2.77 -0.95 0.34; Hf -1.30 2.47 -1.49; Hf 2.03 0.34 -2.46; Hf -0.21 -3.07 1.08; Hf 1.52 3.12 -0.08; O -1.95 -2.16 2.00; Hf 2.08 -0.17 2.86; O 1.59 -3.19 -0.47"}, "cell 2": {"from_its_crystal_eV": -2.55, "charge_correction_in_that_eV": 0.29, "film's_bonds_changed": {"broken": {"Hf–O": 22}, "made": {"Hf–O": 20}}, "neighbours_Å": "O 2.06, O 2.12, O 2.13, O 2.16, O 2.26, O 2.30, O 2.32, O 2.35", "guest's_Bader_charge_e": 2.68, "cell's_moment_μB": 0, "atoms_within_3.6_Å_of_the_guest_xyz": "O -1.72 -1.09 0.32; O -0.65 1.58 1.26; O 0.61 -1.25 1.62; O 0.88 1.14 -1.61; O -1.61 1.23 -1.01; O -0.59 -0.99 -1.99; O 1.43 -1.74 -0.54; O 2.11 0.89 0.53; Hf -2.65 -0.38 -1.77; Hf 2.85 -1.28 1.07; Hf -2.60 1.94 0.70; Hf -0.48 2.69 -2.01; Hf 0.49 -3.32 0.62; Hf 2.43 2.31 -0.89; Hf 1.20 0.05 -3.27"}, "cell 3": {"from_its_crystal_eV": -1.41, "charge_correction_in_that_eV": 0.44, "film's_bonds_changed": "none", "neighbours_Å": "O 2.04, O 2.13, O 2.14, O 2.27", "guest's_Bader_charge_e": 1.86, "cell's_moment_μB": 2.0, "guest's_Hirshfeld_moment_μB": 1.02, "highest_filled_level": {"over_the_film's_valence_edge_eV": 2.5, "share_on_the_guest": 0.38}, "lowest_empty_level": {"over_the_film's_valence_edge_eV": 3.86, "share_on_the_guest": 0.47}}, "cell 4": {"from_its_crystal_eV": -2.92, "charge_correction_in_that_eV": 0.18, "film's_bonds_changed": {"broken": {"Hf–O": 34}, "made": {"Hf–O": 32}}, "neighbours_Å": "O 1.98, O 2.09, O 2.12, O 2.15, O 2.18, O 2.45, O 2.80, O 3.01", "guest's_Bader_charge_e": 2.32, "cell's_moment_μB": 0, "atoms_within_3.6_Å_of_the_guest_xyz": "O 0.29 0.42 1.92; O -2.01 0.16 0.54; O -0.75 1.33 -1.47; O 1.08 -1.06 -1.52; O -0.66 -2.06 0.26; O 1.68 1.77 -0.24; O 1.75 -1.72 1.35; Hf 0.60 2.42 1.54; O -1.85 -0.84 -2.21; Hf -2.14 2.13 0.34; Hf 1.17 -2.80 -0.37; Hf -2.70 -1.68 0.45; Hf 0.70 2.75 -1.92; Hf -0.14 -1.59 -3.05; O -0.40 3.45 -0.13; Hf 1.79 -0.37 2.98"}}}, "+3": {"mean_from_its_crystal_eV": {"r²SCAN+rVV10": -3.57, "PBEsol": -3.17}, "mean_from_the_free_atom_eV": {"r²SCAN": -8.95, "r²SCAN+rVV10": -9.53, "PBEsol": -9.95, "HSE06": -9.41, "DD-PBE0": -9.38}, "r²SCAN_lowest_sites": {"cell 1": {"from_its_crystal_eV": -2.9, "charge_correction_in_that_eV": 0.75, "film's_bonds_changed": {"broken": {"Hf–O": 33}, "made": {"Hf–O": 34}}, "neighbours_Å": "O 2.04, O 2.11, O 2.13, O 2.13, O 2.14, O 2.29", "guest's_Bader_charge_e": 2.34, "cell's_moment_μB": 1.0, "guest's_Hirshfeld_moment_μB": 0.38, "highest_filled_level": {"over_the_film's_valence_edge_eV": 2.63, "share_on_the_guest": 0.33}, "atoms_within_3.6_Å_of_the_guest_xyz": "O 0.82 -0.94 -1.61; O 1.27 -1.21 1.17; O -1.96 0.79 -0.28; O 0.66 1.57 1.28; O 0.53 1.56 -1.37; O -1.16 -1.91 -0.48; Hf -2.84 -0.98 0.36; Hf -1.31 2.49 -1.44; Hf 2.05 0.35 -2.46; Hf -0.17 -3.08 1.08; O -1.80 -2.03 2.03; Hf 1.53 3.12 -0.06; O -1.46 1.32 2.94; Hf 2.08 -0.16 2.89; O 1.59 -3.19 -0.44"}, "cell 2": {"from_its_crystal_eV": -3.08, "charge_correction_in_that_eV": 0.76, "film's_bonds_changed": {"broken": {"Hf–O": 17}, "made": {"Hf–O": 16}}, "neighbours_Å": "O 2.08, O 2.20, O 2.25, O 2.28, O 2.28, O 2.31, O 2.32, O 2.51", "guest's_Bader_charge_e": 2.34, "cell's_moment_μB": 1.0, "guest's_Hirshfeld_moment_μB": 0.46, "highest_filled_level": {"over_the_film's_valence_edge_eV": 2.6, "share_on_the_guest": 0.4}, "atoms_within_3.6_Å_of_the_guest_xyz": "O 2.04 -0.02 -0.40; O -1.98 0.63 0.70; O 0.30 0.06 -2.23; O -1.07 -1.46 1.38; O 0.10 2.27 -0.14; O 0.38 0.62 2.19; O -1.67 -1.07 -1.21; O 0.59 -2.36 -0.62; Hf -0.38 1.93 -2.23; Hf -0.41 -2.01 -2.42; Hf -1.63 0.19 2.74; Hf -3.00 -1.14 0.26; Hf 0.27 -3.04 1.37; O 2.01 -1.50 2.34; O -2.12 2.37 -1.33; Hf 3.27 -1.00 0.76; Hf 2.36 0.22 -2.67"}, "cell 3": {"charge_correction_in_that_eV": 0.51, "film's_bonds_changed": {"broken": {"Hf–O": 24}, "made": {"Hf–O": 21}}, "neighbours_Å": "O 2.12, O 2.12, O 2.19, O 2.22, O 2.23, O 2.26, O 2.37", "guest's_Bader_charge_e": 2.44, "cell's_moment_μB": 1.0, "guest's_Hirshfeld_moment_μB": 0.36, "highest_filled_level": {"over_the_film's_valence_edge_eV": 3.31, "share_on_the_guest": 0.3}, "atoms_within_3.6_Å_of_the_guest_xyz": "O 0.91 0.73 -1.76; O 1.47 -1.43 0.53; O 0.11 2.17 0.31; O -1.77 0.69 -1.15; O 0.29 -0.03 2.22; O -0.50 -1.67 -1.44; O -1.80 -1.27 0.87; Hf -2.50 -1.35 -1.12; Hf 0.16 2.62 -1.84; Hf -1.76 -0.15 2.76; Hf 1.04 -1.98 2.46; O 2.24 -1.86 -1.88"}, "cell 4": {"from_its_crystal_eV": -4.09, "charge_correction_in_that_eV": 0.69, "film's_bonds_changed": {"broken": {"Hf–O": 10}, "made": {"Hf–O": 9}}, "neighbours_Å": "O 1.98, O 2.02, O 2.13, O 2.19, O 2.19, O 2.25", "guest's_Bader_charge_e": 2.64, "cell's_moment_μB": 1.0, "guest's_Hirshfeld_moment_μB": 0.01, "atoms_within_3.6_Å_of_the_guest_xyz": "O -1.83 0.22 -0.72; O 0.89 0.11 -1.81; O 0.63 0.63 1.94; O 1.08 -1.90 0.00; O -1.11 -1.40 1.26; O 0.26 2.24 -0.02; O -1.08 -2.42 -1.55; Hf -3.05 -0.73 0.86; Hf -0.49 -3.21 0.45; Hf 0.89 2.37 -2.09; Hf -0.63 -0.41 3.25; O -2.34 0.44 2.39; Hf 1.53 2.51 1.90; Hf 0.43 -2.06 -2.86; O 3.52 -0.61 -0.36"}}}, "+4": {"mean_from_its_crystal_eV": {"r²SCAN": -4.44, "r²SCAN+rVV10": -4.73, "PBEsol": -4.29}, "mean_from_the_free_atom_eV": {"r²SCAN": -10.11, "r²SCAN+rVV10": -10.69, "PBEsol": -11.07, "HSE06": -10.81, "DD-PBE0": -10.78}, "r²SCAN_lowest_sites": {"cell 1": {"from_its_crystal_eV": -4.0, "charge_correction_in_that_eV": 1.31, "film's_bonds_changed": {"broken": {"Hf–O": 33}, "made": {"Hf–O": 34}}, "neighbours_Å": "O 2.04, O 2.06, O 2.06, O 2.07, O 2.08, O 2.24", "guest's_Bader_charge_e": 2.63, "cell's_moment_μB": 0, "atoms_within_3.6_Å_of_the_guest_xyz": "O -1.91 0.72 -0.10; O 0.33 1.43 -1.44; O 0.47 1.58 1.24; O 1.39 -0.98 -1.17; O 0.96 -1.23 1.38; O -1.18 -1.82 -0.57; Hf -3.00 -0.97 0.28; Hf -1.53 2.45 -1.43; Hf 1.96 0.38 -2.57; O -1.91 -1.79 1.94; Hf -0.42 -3.08 1.09; Hf 1.34 3.13 -0.07; O 2.74 1.86 -1.06; O 1.17 -3.31 -0.32; O -1.76 1.21 2.84; Hf 2.71 -2.22 0.66; Hf 1.93 -0.16 3.00"}, "cell 2": {"from_its_crystal_eV": -4.02, "charge_correction_in_that_eV": 1.33, "film's_bonds_changed": {"broken": {"Hf–O": 17}, "made": {"Hf–O": 18}}, "neighbours_Å": "O 2.03, O 2.13, O 2.18, O 2.19, O 2.25, O 2.25, O 2.30, O 2.52", "guest's_Bader_charge_e": 2.68, "cell's_moment_μB": 0, "lowest_empty_level": {"over_the_film's_valence_edge_eV": 3.36, "share_on_the_guest": 0.34}, "atoms_within_3.6_Å_of_the_guest_xyz": "O 2.00 -0.10 -0.35; O 0.06 2.10 -0.31; O -1.98 0.60 0.68; O 0.23 0.11 -2.18; O -1.03 -1.47 1.36; O 0.37 0.61 2.14; O -1.64 -1.08 -1.19; O 0.59 -2.37 -0.64; Hf -0.38 1.98 -2.39; Hf -1.65 0.17 2.72; Hf -0.44 -2.05 -2.44; Hf -3.01 -1.17 0.24; Hf 0.27 -3.09 1.34; O 1.99 -1.54 2.29; O -2.12 2.29 -1.41; Hf 3.31 -1.02 0.77; Hf 2.33 0.20 -2.69"}, "cell 3": {"charge_correction_in_that_eV": 1.03, "film's_bonds_changed": {"broken": {"Hf–O": 26}, "made": {"Hf–O": 21}}, "neighbours_Å": "O 2.05, O 2.05, O 2.15, O 2.20, O 2.23, O 2.24, O 2.39", "guest's_Bader_charge_e": 2.69, "cell's_moment_μB": 0, "atoms_within_3.6_Å_of_the_guest_xyz": "O 0.86 0.73 -1.71; O 1.41 -1.38 0.57; O 0.01 2.11 0.39; O -0.57 -1.63 -1.37; O -1.82 0.72 -1.08; O 0.12 -0.01 2.24; O -1.86 -1.16 0.95; Hf -2.57 -1.30 -1.02; Hf 0.07 2.63 -1.80; Hf 0.95 -1.94 2.52; O 2.16 -1.85 -1.82; Hf -1.88 -0.17 2.98"}, "cell 4": {"from_its_crystal_eV": -5.25, "charge_correction_in_that_eV": 1.13, "film's_bonds_changed": {"broken": {"Hf–O": 12}, "made": {"Hf–O": 14}}, "neighbours_Å": "O 2.01, O 2.08, O 2.10, O 2.17, O 2.22, O 2.22", "guest's_Bader_charge_e": 2.68, "cell's_moment_μB": 0, "atoms_within_3.6_Å_of_the_guest_xyz": "O -1.87 -0.15 -0.73; O -0.01 2.06 -0.29; O 0.84 0.06 -1.92; O 1.02 -1.90 -0.26; O -0.97 -1.46 1.35; O 0.64 0.64 2.03; Hf 0.89 2.27 -2.15; Hf -3.03 -0.96 0.81; Hf -0.43 -3.25 0.54; O -2.36 0.17 2.43; Hf -0.64 -0.61 3.30; O -1.09 -2.92 -1.49; O 2.73 1.85 -1.33; Hf 0.53 -2.35 -2.66"}}}}, "charges_with_no_value": {"0": "In r²SCAN an electron lies in the film, away from the guest, in most or all of the cells.", "+1": "In r²SCAN an electron lies in the film, away from the guest, in most or all of the cells."}, "doubts": ["Some of these results are doubtful; see the notes after them."], "notes_on_the_results": {"doubts": ["At charge +2 in cell 2, in r²SCAN, r²SCAN+rVV10, PBEsol, HSE06 and DD-PBE0, an electron lies in the film, away from the guest.", "At charge +2 in cell 3, in r²SCAN, r²SCAN+rVV10, PBEsol, HSE06 and DD-PBE0, much of the spin lies in the film, away from the guest.", "At charge +2, the cells' sites rank quite differently in PBEsol than in r²SCAN, so the mean there is probably too high, and its levels unsure.", "At charge +3 in cell 1, the charge may only just stay at the guest, as it didn't in the search's first look, which can have been at another site.", "At charge +3 in cell 4, in r²SCAN, r²SCAN+rVV10, PBEsol, HSE06 and DD-PBE0, an electron lies in the film, away from the guest.", "At charge +3, the cells' sites rank quite differently in PBEsol than in r²SCAN, so the mean there is probably too high, and its levels unsure.", "At charge +4, the cells' sites rank quite differently in PBEsol than in r²SCAN, so the mean there is probably too high, and its levels unsure."]}, "run_times": ["the guest's starting places, by geometry alone, 4 runs: 5 to 6 s each on 4 vCPUs (AMD EPYC 9755).", "relaxations with a learned potential, and not DFT, 40 runs (109 atoms): 3 to 27 s each on one shared H100.", "relaxations at each charge, in r²SCAN at the searches' cutoff, in our DFT code, 4 runs (109 atoms): 104 to 233 s each on one H100.", "relaxations at each charge, in r²SCAN at the searches' cutoff, in our DFT code, 19 runs (109 atoms): 168 to 4,285 s each on 4 vCPUs (AMD EPYC 9755).", "relaxations of the film with the guest taken out, in r²SCAN at the searches' cutoff, in our DFT code, 13 runs (108 atoms): 213 to 1,433 s each on 4 vCPUs (AMD EPYC 9755).", "single points in r²SCAN, with the search for lower states, in our DFT code, 13 runs (108 atoms): 96 to 851 s each on 8 vCPUs (AMD EPYC 9755).", "single points in r²SCAN, then r²SCAN+rVV10, then PBEsol, with the search for lower states, in our DFT code, 24 runs (108 to 109 atoms): 116 to 1,760 s each on 8 vCPUs (AMD EPYC, AMD EPYC 9755).", "single points in HSE06, then DD-PBE0, with the search for lower states, in our DFT code, 4 runs (108 atoms): 16 to 25 s each on one H200.", "single points in HSE06, then DD-PBE0, with the search for lower states, in our DFT code, 20 runs (109 atoms): 17 to 107 s each on one H100.", "the free atom in r²SCAN, in our DFT code (1 atoms): 1,480 s on 8 vCPUs (AMD EPYC 9755).", "the free atom in r²SCAN+rVV10, in our DFT code (1 atoms): 1,393 s on 8 vCPUs (AMD EPYC 9755).", "the free atom in PBEsol, in our DFT code (1 atoms): 1,204 s on 8 vCPUs (AMD EPYC 9755).", "the free atom in HSE06, in our DFT code (1 atoms): 2,988 s on 8 vCPUs (AMD EPYC 9755).", "the free atom in DD-PBE0, in our DFT code (1 atoms): 1,494 s on 8 vCPUs (AMD EPYC 9755).", "the guest's own crystal, relaxed in r²SCAN, in our DFT code (2 atoms): 22 s on 8 vCPUs (AMD EPYC 9755).", "the guest's own crystal, relaxed in r²SCAN+rVV10, in our DFT code (2 atoms): 23 s on 8 vCPUs (AMD EPYC 9755).", "the guest's own crystal, relaxed in PBEsol, in our DFT code (2 atoms): 19 s on 8 vCPUs (AMD EPYC 9755)."]}